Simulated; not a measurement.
{"what": "Modifying a surface, as before an etch: added I, on bare Ru(0001)", "coverage": "1 I atom in the cell, which is 1.3 per nm², or 1/12 for each (1×1) cell of the unreconstructed face", "series": "The coverage changes, through 1, 3, 4, 6 and 9 in the cell.", "method": "Plane-wave PAW DFT in our DFT code, with a smooth cutoff centred on 570 eV, a shifted 4×4 mesh, a dipole correction, and Gaussian smearing of 0.2 eV, extrapolated to zero. Slabs and gases were relaxed in r²SCAN+rVV10. RPBE and rev-vdW-DF2 are single points on the r²SCAN+rVV10 structures and lattice, and of those only rev-vdW-DF2 has dispersion. The cell keeps the untreated lattice, so a modified layer can be strained. Energies have no zero-point, thermal or spin–orbit terms, and none is a barrier. Each slab's energy had a search for lower electronic states, spin-polarised ones included. Each gas is the lowest of a few shapes, in each functional's own lowest spin, which needn't be the measured ground state.", "starting_surface": "Ru₆₀, over 75.6 Å². The slab was cut from the bulk crystal, with 5 atomic layers. The lowest 2 are held at the bulk's places.", "search": "Basin hopping with short anneals, on the learned potentials PET-MAD-XS and PET-MAD-S (1.6), which have no spin, tried 8,469 structures, with the added atoms on the surface, in its bonds and beneath it. The lowest structures with other added elements were also tried here, first on a learned potential. The surface's own atoms could move, but none was added or lost. A structure didn't count if a molecule had come off, if two like added atoms had bonded, if one lay among the held atoms, or if it stood over 6 Å above the starting top. DFT calculated 2 of them and relaxed 2, with PET-MAD-S choosing the optimiser's steps. DFT ranked them without spin, apart from the few that had a search for lower states. The lowest in this cell needn't be the real surface's form, nor one that it can reach.", "known_errors": "This kind's check against measurements passed for structures, and missed for energies and levels. In r²SCAN+rVV10, 25 bond lengths of adatoms on metals, Si and Ge were off by a mean 1.3% (0.03 Å), and the commonest site was right in all 30 layers, though for I on Ni(100) the lowest structure was a rebuilt one, and not the measured overlayer. It overbound H, O, Cl and I on metals by a mean 12% of the bond to the free atom (0.41 eV in 14 cases, against a mark of 8%), and by 28% in the four with a halogen. On those 14, rev-vdW-DF2 erred by 12% and RPBE by 5%. They take the lowest calculated coverage, which can be below the measured one. In r²SCAN+rVV10, eight changes of a work function, ionisation energy or electron affinity were off by a mean 38% (0.51 eV, against a mark of 25%), and 11 of 12 measured signs were right. The largest error was 87% (2.6 eV), for O on diamond, where the search found a rebuilt layer that the real surface needn't have. Against nine measured enthalpies of reactions among main-group gases, the bare electronic energies were off by a mean 2% (0.16 eV) in r²SCAN+rVV10, 8% in RPBE, 5% in rev-vdW-DF2 and 2% in HSE06. Against four of tungsten's fluorides, which also lack spin–orbit coupling, r²SCAN+rVV10 overbound by a mean 7% (0.9 eV). Removal energies haven't been checked against measurements, and aren't etch rates. They can jump by several eV between coverages, with how well the hole heals. Of about 1,600 whose remaining atoms another calculation also reached, a fifth were over 10% lower with the rest in its lowest known form. RPBE's removal energies can be far below the others'. In one test each on Si, TiN and HfO₂, relaxing the slabs in RPBE at its own volume raised them by 1, 5 and 19% (up to 0.65 eV), which closed under a fifth of that difference. A second search, twice as hard and from another seed, ended over 0.05 eV a cell above or below the first in 3 of 78 plain overlayers, and in 33 of 76 rebuilt layers. Those 33 differed by a median 3% of the mean reaction energy (0.04 eV), and four by over 10%. On the same structures and one k-point, VASP differed from our DFT code by a mean 0.7% in both 173 reaction energies (0.01 eV) and 100 removal energies (0.03 eV). We relaxed two coverages of N on this face again in r²SCAN+rVV10, on a slab with two more free layers. That raised their mean energies from N₂ by 7 and 18% (0.10 and 0.03 eV), and moved their changes of the work function by under 10%.", "lowest_structure_in_r²SCAN+rVV10": "The added atoms lie on the surface, and break none of its back bonds.", "reaction_energies_eV (negative is downhill)": [{"reaction": "1/2 I₂(g) → I(surface)", "mean_from_the_starting_surface": {"r²SCAN+rVV10": -2.75, "RPBE": -1.87, "rev-vdW-DF2": -2.48}, "methods_on_its_sign": "they agree"}, {"reaction": "I(g) → I(surface)", "mean_from_the_starting_surface": {"r²SCAN+rVV10": -3.8, "RPBE": -2.87, "rev-vdW-DF2": -3.59}, "methods_on_its_sign": "they agree"}, {"reaction": "HI(g) → I(surface) + 1/2 H₂(g)", "mean_from_the_starting_surface": {"r²SCAN+rVV10": -2.7, "RPBE": -1.83, "rev-vdW-DF2": -2.47}, "methods_on_its_sign": "they agree"}], "taking_off_an_atom": {"about": "The energy to take one atom of the surface into the gas, alone or with ligands from within 5 Å. PET-MAD-S ranked up to 12 unlike atoms that have enough within that reach, mostly with only their own and the nearest others, and DFT relaxed what the easiest of those left behind. That had no further search, so each value is an upper bound on its reaction's energy in this cell. A lone atom was taken from a modified site. Bonds and moves are net changes, since a like atom can drop into the hole. Only these products were tried.", "from_this_surface": [{"leaves_as": "Ru(g)", "its_unpaired_electrons_in_r²SCAN+rVV10": 4, "energy_eV": {"r²SCAN+rVV10": 8.23, "RPBE": 7.34, "rev-vdW-DF2": 8.62}, "methods_on_the_sign": "they agree", "bonds_cut": {"Ru–Ru": 9, "Ru–I": 1}, "atoms_tried": 1, "largest_move_of_the_rest_Å": 1.47}], "from_the_starting_surface": [{"leaves_as": "Ru(g)", "its_unpaired_electrons_in_r²SCAN+rVV10": 4, "energy_eV": {"r²SCAN+rVV10": 8.33, "RPBE": 7.4, "rev-vdW-DF2": 8.71}, "methods_on_the_sign": "they agree", "bonds_cut": {"Ru–Ru": 9}, "atoms_tried": 1, "largest_move_of_the_rest_Å": 0.05}]}, "the_modified_layer": {"about": "All in r²SCAN+rVV10, as means over each group. For the surface's own atoms, two numbers are the values before and after the modification. Bonds are judged by distance. A back bond joins two of the starting surface's atoms, other than H and terminal groups, and counts as broken once it's 25% longer or another atom has gone into it. ICOHP (more negative for a stronger covalent bond, and not a bond energy) and the bond order ICOBI come from our DFT code's own, still provisional projection, and compare only between bonds of the same elements. Bader's charges are left out where their basins are in doubt. Löwdin's depend on the projection, and show only trends.", "added_atoms": [{"atoms": "1 I, bonded to 3 Ru, in an fcc hollow", "height_over_those_Å": 2.22, "Bader_charge_e": -0.2, "Löwdin_charge_e": 0.02, "I–Ru": {"length_Å": 2.722, "ICOHP_eV": -1.84, "ICOBI": 0.33}}], "lowest_and_highest_added_atom_over_the_starting_top_Å": [2.23, 2.23], "mean_distance_to_the_nearest_like_added_atom_Å": {"I": 9.34}, "the_surface's_atoms": [{"atoms": "3 Ru, bonded to 1 I of the added atoms", "rise_Å": 0.01, "Bader_charge_e": [-0.06, -0.01], "change_of_Löwdin_charge_e": 0.01, "back_bonds_an_atom": {"before": 9.0, "kept": 9.0}, "kept_back_bonds": {"to": "Ru", "length_Å": [2.656, 2.676], "ICOHP_eV": [-1.57, -1.49], "ICOBI": [0.358, 0.331]}}], "broken_back_bonds_in_the_cell": 0}, "levels_eV": {"work_function_before_and_after": {"r²SCAN+rVV10": [5.08, 4.7], "RPBE": [4.8, 4.44], "rev-vdW-DF2": [5.23, 4.81]}, "its_change": {"r²SCAN+rVV10": -0.38, "RPBE": -0.36, "rev-vdW-DF2": -0.42}}, "other_structures": {"others_that_r²SCAN+rVV10_relaxed_to_within_0.01_to_0.2_eV_a_cell": 1, "some_with_other_sites_or_bonds (which needn't be the next lowest)": [{"r²SCAN+rVV10_energy_above_this_one_eV_a_cell": 0.01, "added_atoms": "1 I bonded to 3 Ru, in an hcp hollow. Broken bonds of the surface's own: 0."}]}, "structure": {"about": "Relaxed in r²SCAN+rVV10, in Cartesian Å, and without its 36 deepest atoms.", "cell": [[9.343, 0.0, 0.0], [-4.671, 8.091, 0.0], [0.0, 0.0, 28.0]], "added": ["I 7.01 1.35 12.68"], "others": ["Ru -1.54 2.72 10.46", "Ru 3.13 8.07 10.46", "Ru 5.43 1.35 10.46", "Ru 0.81 1.35 10.44", "Ru 5.43 4.08 10.44", "Ru -1.57 8.08 10.44", "Ru 0.76 6.71 10.44", "Ru 3.11 5.38 10.44", "Ru -1.56 5.41 10.44", "Ru 3.10 2.71 10.44", "Ru 0.80 4.05 10.44", "Ru -3.88 6.74 10.44", "Ru 6.23 2.70 8.40", "Ru -0.77 1.35 8.40", "Ru 1.55 8.09 8.40", "Ru -3.11 8.09 8.40", "Ru 3.89 4.05 8.40", "Ru -3.11 5.40 8.40", "Ru 1.56 2.70 8.40", "Ru -0.78 6.74 8.40", "Ru 1.56 5.39 8.40", "Ru 3.88 1.35 8.39", "Ru -0.77 4.06 8.39", "Ru 3.90 6.73 8.39"]}, "run_times": ["r²SCAN+rVV10 relaxation of the starting surface in our DFT code, with other functionals' single points (60 atoms): 1,466 s on 16 vCPUs (AMD EPYC).", "r²SCAN+rVV10 relaxations of a gas in our DFT code, with other functionals' single points, 5 runs (1 to 2 atoms): 29 to 745 s each on 8 vCPUs (AMD EPYC).", "relaxations with the treatment undone, on the learned potential PET-MAD-S (1.6): 26 s on 32 vCPUs (AMD EPYC 9755).", "r²SCAN+rVV10 relaxations of the surfaces that products leave behind, in our DFT code, with other functionals' single points, 2 runs (59 to 60 atoms): 719 to 1,501 s each on 32 vCPUs (AMD EPYC, Intel Xeon).", "basin hopping on the learned potentials PET-MAD-XS and PET-MAD-S (1.6), 2 runs (61 atoms): 390 to 858 s each on 16 vCPUs (AMD EPYC).", "r²SCAN+rVV10 relaxations of a coverage's candidates in our DFT code, with other functionals' single points (61 atoms): 2,235 s on 32 vCPUs (AMD EPYC).", "relaxations with a learned potential, and not DFT (61 atoms): 1 s on one shared H100."]}